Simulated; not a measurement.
{"material": "amorphous SiO₂/largely crystalline HfO₂ with an oxide layer of Ce, at 10.9×10¹⁴ cations/cm²", "family": "thinner and thicker dipole layers between amorphous silica and largely crystalline hafnia", "design": {"dopant": "Ce", "codopant": null, "share": 50, "cations": 12}, "added_cations_1e14_per_cm2": {"Ce": 10.88}, "method": "Learned potentials made this structure. NEP89 quenched the two films, and PET-MAD relaxed them, and then, with every mass set to 25 u, melted the middle of the stack at 5000 K, held it at 3200 K for 4.5 ps, cooled it to 1400 K in 9 ps and then to 100 K, and relaxed it. r²SCAN at 500 eV (PAW, Γ point, dipole correction) then relaxed it for up to 12 steps, towards 0.12 eV/Å. Atoms tagged 0 stayed where the potentials put them, and those tagged 2 moved as one body. The undoped stacks' and crystalline oxides' values were calculated beforehand in the DFT code, with the same PAW files. A threshold shift is the vacuum step of a blank, which is the same stack with a layer of HfO₂, less this stack's. The blank's layer has as many cations as this one. What HSE06 adds to the blank is taken from a blank with eight. No cell was tested for whether bonds still join the silica to the hafnia.", "check_against_measurements": "At this dose the method failed its check. With La, Al and Y, mean shifts from the blank were 0.37 V off, where predicting no shift gives 0.29, though the three came out in the measured order. From the stack with no layer, which wasn't the check's zero, they were 0.20 V off. The measured values were interpolated or scaled from other doses, and the other elements and quantities are unchecked at this one. No measured shift was compared for Ce.", "limits": "There is no silicon channel, gate metal or fixed charge, and the layer was put at the interface by hand. The potentials have no explicit long-range electrostatics. PET-MAD's energies favour large dipoles more than r²SCAN's do, so it probably exaggerates differences between layers. The slab's free faces can set its gap. The melt's height is fixed by an assumed volume for each oxide, which the added thickness mostly repeats.", "note": "This is one small glass. Its step scatters from glass to glass by 0.6 to 1.2 V, depending on the layer, so only the mean of many is a prediction. A state's shares are as the DFT code divides it among the atoms, and another division would give other shares.", "zero_of_the_shifts": "The blank only adds HfO₂ to HfO₂, which should shift nothing, yet its vacuum step lies 0.41 ± 0.05 V from that of the stack with no layer, for an unknown cause. So the zero of these shifts is unsure by about that much, and those from the blank were mostly more negative than the measured ones.", "threshold_shift_of_all_cells_V": {"mean": -0.742, "standard_error": 0.063, "cells": 125, "mean_from_the_stack_with_no_layer": -0.341}, "r2SCAN": {"vacuum_step_hafnia_less_silica_eV": -0.903, "slab_gap_eV": 1.345, "highest_filled_state_shares": {"O": 0.93, "Si": 0.0, "Hf": 0.04, "Ce": 0.03}, "lowest_empty_state_shares": {"O": 0.04, "Si": 0.0, "Hf": 0.0, "Ce": 0.96}, "threshold_shift_V": -0.454, "largest_force_left_eV_per_angstrom": 0.173, "dopants": {"Ce": {"effective_coordination_number": 4.69, "oxygen_bond_angstrom": 2.208, "share_of_its_oxygens_on_Si": 0.41, "share_of_its_oxygens_on_Hf": 0.36}}, "Si_O_Si_bridges": 39, "oxygens_on_one_Si": 18, "O_O_bonds": 0}, "structure_from_the_learned_potentials": {"cell_angstrom": [10.5, 10.5, 31.0], "elements": "O Si O Si O O O Si Si Si Si O O O O O O O Si O O O O O O O O Si Si O O O Si Si Si Si O O O O O Si O Si Si O O Si O O O Si Si Si O O Si O O O O O O O O O O Si Si O O Si O O O O Hf O Hf O Hf O O O O O O O Hf O O O O Hf O Hf Hf Hf Hf Hf O O O O O O O O Hf Hf O O O O O O O O Hf Hf O O Hf O Hf O O Hf O Hf O Hf O O Hf O Hf O Hf Hf O Hf O O O O O Ce Ce Ce O O Ce O O Ce Ce Ce O Ce O O O O O O Ce O O O O Ce O O O Ce O O Ce O", "tags": "111000110111011110001100110111010010110011110001111000000001000001000001122112111111121221121221221122221211112111222112122222222112112122121122111111111111111111111111111111111111", "positions_angstrom": [[8.079, 10.4, 18.167], [8.38, 1.483, 18.322], [7.169, 2.044, 10.394], [8.991, 2.382, 6.406], [5.299, 9.043, 7.305], [9.316, 6.219, 5.32], [3.492, 8.284, 14.29], [0.259, 0.006, 14.136], [4.609, 7.704, 7.888], [1.356, 3.762, 11.258], [4.048, 2.803, 11.773], [1.873, 0.105, 10.515], [9.418, 9.768, 7.667], [8.236, 3.172, 14.78], [7.012, 5.25, 9.685], [2.658, 3.541, 12.268], [4.332, 5.223, 9.525], [3.86, 3.095, 8.193], [1.38, 1.75, 6.764], [6.755, 5.609, 5.312], [2.725, 10.428, 18.08], [4.42, 7.861, 9.497], [10.026, 8.776, 5.318], [5.055, 3.831, 6.053], [5.261, 3.883, 11.476], [9.221, 0.882, 9.542], [8.08, 2.36, 7.759], [4.417, 7.698, 11.133], [9.628, 5.745, 11.645], [8.364, 4.853, 12.137], [10.437, 7.407, 7.517], [2.677, 4.969, 16.817], [5.292, 5.45, 5.986], [2.692, 6.386, 6.336], [2.736, 0.988, 9.497], [8.342, 5.941, 8.945], [1.36, 6.783, 13.958], [9.559, 5.768, 10.006], [0.071, 2.704, 6.678], [8.96, 0.892, 5.701], [1.948, 4.176, 9.796], [2.936, 6.92, 13.572], [9.793, 7.613, 15.352], [10.458, 7.577, 13.887], [9.948, 10.167, 6.169], [8.339, 5.241, 7.504], [8.464, 3.611, 5.486], [7.777, 1.408, 9.032], [5.567, 6.56, 11.4], [1.278, 3.054, 15.629], [4.456, 1.731, 12.914], [4.161, 2.634, 6.671], [5.199, 0.071, 7.82], [8.218, 5.172, 5.886], [0.951, 0.298, 6.166], [2.693, 2.35, 5.999], [10.4, 7.28, 5.886], [2.547, 5.174, 7.43], [3.906, 0.121, 8.798], [10.368, 8.622, 9.886], [8.208, 7.57, 8.786], [5.4, 6.366, 7.352], [3.919, 6.022, 5.302], [6.625, 0.3, 8.527], [1.715, 1.569, 8.328], [3.616, 2.002, 10.44], [4.995, 1.237, 6.694], [9.597, 8.398, 8.517], [3.162, 4.442, 8.757], [3.12, 7.67, 7.23], [1.366, 6.71, 5.485], [5.622, 5.191, 10.53], [8.323, 6.354, 21.725], [1.983, 9.742, 25.693], [1.984, 6.244, 25.698], [5.52, 9.853, 18.155], [1.751, 2.729, 20.314], [1.982, 2.742, 25.694], [4.201, 8.042, 21.484], [1.472, 2.591, 18.244], [6.984, 2.842, 20.511], [0.325, 6.2, 21.989], [6.068, 0.935, 20.227], [3.043, 2.806, 21.877], [0.35, 2.749, 21.978], [4.388, 4.494, 23.684], [5.593, 6.207, 21.982], [9.638, 4.5, 23.683], [3.134, 7.993, 25.269], [0.337, 8.028, 20.113], [9.896, 1.001, 13.192], [9.642, 7.992, 23.684], [3.121, 9.855, 21.192], [3.131, 0.992, 25.266], [6.909, 0.995, 23.881], [6.858, 9.527, 19.7], [0.548, 9.742, 24.164], [5.799, 6.244, 24.168], [1.542, 6.256, 20.314], [9.414, 8.113, 21.524], [9.635, 0.999, 23.681], [1.663, 4.494, 23.879], [9.674, 9.746, 25.632], [9.672, 2.746, 25.634], [3.032, 6.282, 21.797], [9.676, 6.244, 25.64], [0.806, 6.372, 18.218], [6.105, 10.074, 14.082], [1.767, 9.541, 19.628], [9.478, 4.492, 21.566], [6.913, 4.495, 23.878], [8.32, 2.773, 21.992], [5.57, 2.777, 22.035], [8.078, 9.832, 11.513], [4.384, 0.994, 23.684], [7.235, 6.244, 25.697], [4.425, 9.745, 25.642], [7.245, 1.612, 13.002], [4.153, 4.532, 21.6], [8.38, 0.994, 25.266], [5.492, 9.69, 22.04], [4.425, 6.241, 25.637], [8.384, 7.993, 25.268], [1.668, 7.993, 23.878], [3.131, 4.492, 25.268], [7.232, 2.746, 25.695], [6.915, 7.992, 23.88], [5.795, 2.745, 24.168], [7.234, 9.742, 25.694], [9.713, 0.962, 21.56], [0.45, 9.414, 17.901], [5.796, 9.743, 24.169], [3.638, 1.77, 19.742], [5.636, 7.894, 20.052], [0.546, 2.744, 24.165], [5.079, 3.979, 16.574], [8.382, 4.494, 25.267], [1.66, 0.993, 23.877], [4.397, 0.994, 21.525], [0.548, 6.245, 24.168], [6.427, 1.599, 16.119], [6.897, 6.199, 20.255], [4.39, 7.999, 23.687], [4.422, 2.743, 25.636], [9.086, 5.26, 17.023], [8.84, 1.743, 19.849], [6.349, 5.905, 18.089], [8.723, 2.826, 12.268], [3.252, 3.709, 15.12], [7.422, 3.925, 16.509], [0.869, 0.845, 20.242], [2.919, 4.642, 19.827], [1.338, 0.963, 16.774], [8.169, 7.799, 19.528], [8.332, 9.847, 21.195], [9.776, 7.758, 17.618], [0.49, 4.33, 17.392], [4.388, 5.402, 18.091], [1.792, 0.357, 14.463], [7.814, 0.813, 15.002], [3.56, 1.464, 16.019], [9.975, 0.01, 15.543], [0.521, 4.967, 11.956], [3.106, 7.12, 11.935], [2.9, 7.746, 19.729], [9.277, 2.206, 17.192], [4.051, 10.304, 14.214], [5.534, 4.459, 20.069], [0.303, 2.542, 11.216], [0.246, 9.106, 13.307], [0.401, 4.414, 20.029], [4.786, 1.174, 17.941], [4.718, 9.16, 11.766], [7.009, 2.48, 18.381], [3.643, 5.572, 14.134], [10.319, 10.395, 11.014], [8.107, 4.517, 20.036], [9.605, 7.036, 12.598], [6.333, 0.158, 11.638], [0.201, 9.708, 22.124]]}, "structure_after_r2SCAN": {"cell_angstrom": [10.5, 10.5, 31.0], "elements": "O Si O Si O O O Si Si Si Si O O O O O O O Si O O O O O O O O Si Si O O O Si Si Si Si O O O O O Si O Si Si O O Si O O O Si Si Si O O Si O O O O O O O O O O Si Si O O Si O O O O Hf O Hf O Hf O O O O O O O Hf O O O O Hf O Hf Hf Hf Hf Hf O O O O O O O O Hf Hf O O O O O O O O Hf Hf O O Hf O Hf O O Hf O Hf O Hf O O Hf O Hf O Hf Hf O Hf O O O O O Ce Ce Ce O O Ce O O Ce Ce Ce O Ce O O O O O O Ce O O O O Ce O O O Ce O O Ce O", "tags": "111000110111011110001100110111010010110011110001111000000001000001000001122112111111121221121221221122221211112111222112122222222112112122121122111111111111111111111111111111111111", "positions_angstrom": [[8.522, 10.759, 17.908], [8.916, 1.83, 17.97], [6.991, 2.23, 10.292], [8.991, 2.382, 6.406], [5.299, 9.043, 7.305], [9.316, 6.219, 5.32], [3.635, 8.414, 14.276], [0.5, -0.042, 14.169], [4.609, 7.704, 7.888], [1.416, 3.694, 11.232], [4.122, 2.823, 11.697], [1.945, 0.041, 10.513], [9.418, 9.768, 7.667], [8.634, 3.099, 14.311], [7.016, 5.27, 9.669], [2.734, 3.573, 12.233], [4.319, 5.251, 9.522], [3.86, 3.095, 8.193], [1.38, 1.75, 6.764], [6.755, 5.609, 5.312], [3.181, 10.96, 17.925], [4.459, 7.912, 9.478], [10.026, 8.776, 5.318], [5.055, 3.831, 6.053], [5.284, 3.951, 11.47], [8.866, 0.735, 9.864], [8.08, 2.36, 7.759], [4.508, 7.802, 11.095], [9.675, 5.767, 11.628], [8.373, 4.967, 12.15], [10.437, 7.407, 7.517], [3.177, 5.452, 16.475], [5.292, 5.45, 5.986], [2.692, 6.386, 6.336], [2.74, 0.98, 9.489], [8.342, 5.941, 8.945], [1.618, 6.71, 13.928], [9.581, 5.768, 9.989], [0.071, 2.704, 6.678], [8.96, 0.892, 5.701], [1.934, 4.196, 9.78], [3.157, 7.064, 13.5], [10.069, 7.627, 15.281], [10.739, 7.564, 13.835], [9.948, 10.167, 6.169], [8.339, 5.241, 7.504], [8.464, 3.611, 5.486], [7.668, 1.486, 9.049], [5.607, 6.62, 11.359], [1.703, 3.509, 15.342], [4.589, 1.806, 12.846], [4.161, 2.634, 6.671], [5.199, 0.071, 7.82], [8.218, 5.172, 5.886], [0.951, 0.298, 6.166], [2.693, 2.35, 5.999], [10.4, 7.28, 5.886], [2.547, 5.174, 7.43], [3.906, 0.121, 8.798], [10.393, 8.618, 9.866], [8.208, 7.57, 8.786], [5.4, 6.366, 7.352], [3.919, 6.022, 5.302], [6.625, 0.3, 8.527], [1.715, 1.569, 8.328], [3.578, 2.042, 10.407], [4.995, 1.237, 6.694], [9.597, 8.398, 8.517], [3.162, 4.442, 8.757], [3.12, 7.67, 7.23], [1.366, 6.71, 5.485], [5.627, 5.234, 10.506], [8.882, 6.874, 21.368], [2.602, 10.289, 25.32], [2.603, 6.791, 25.324], [5.965, 10.292, 17.926], [2.303, 3.347, 19.973], [2.6, 3.288, 25.32], [4.716, 8.568, 21.155], [2.012, 3.208, 17.909], [7.561, 3.367, 20.111], [0.9, 6.748, 21.64], [6.562, 1.506, 19.843], [3.613, 3.38, 21.551], [0.921, 3.337, 21.619], [5.007, 5.041, 23.31], [6.176, 6.704, 21.627], [10.257, 5.047, 23.309], [3.753, 8.54, 24.895], [0.798, 8.527, 19.757], [10.109, 0.93, 13.226], [10.26, 8.539, 23.311], [3.689, 10.434, 20.951], [3.749, 1.539, 24.892], [7.528, 1.542, 23.507], [7.248, 10.026, 19.54], [1.167, 10.289, 23.79], [6.418, 6.791, 23.794], [2.077, 6.811, 19.98], [9.936, 8.647, 21.207], [10.254, 1.546, 23.308], [2.282, 5.041, 23.506], [10.293, 10.293, 25.258], [10.291, 3.293, 25.26], [3.588, 6.807, 21.456], [10.295, 6.791, 25.266], [1.152, 6.997, 17.802], [6.275, 10.13, 14.058], [2.206, 10.115, 19.524], [10.041, 5.035, 21.21], [7.532, 5.042, 23.504], [8.897, 3.291, 21.598], [6.169, 3.33, 21.66], [8.403, 9.523, 11.9], [5.003, 1.54, 23.31], [7.854, 6.79, 25.323], [5.044, 10.292, 25.268], [7.497, 1.468, 12.753], [4.743, 5.079, 21.242], [8.999, 1.541, 24.892], [6.133, 10.198, 21.568], [5.044, 6.788, 25.263], [9.003, 8.54, 24.894], [2.287, 8.54, 23.504], [3.75, 5.038, 24.894], [7.851, 3.293, 25.321], [7.534, 8.539, 23.506], [6.414, 3.292, 23.794], [7.853, 10.289, 25.321], [10.267, 1.526, 21.2], [0.868, 10.148, 17.821], [6.415, 10.29, 23.795], [4.154, 2.368, 19.426], [6.096, 8.326, 19.709], [1.164, 3.291, 23.791], [5.51, 4.262, 16.35], [9.001, 5.041, 24.894], [2.278, 1.54, 23.503], [4.937, 1.594, 21.176], [1.166, 6.792, 23.794], [6.78, 1.893, 15.818], [7.44, 6.697, 19.902], [5.009, 8.546, 23.313], [5.041, 3.29, 25.262], [9.425, 5.212, 16.592], [9.369, 2.2, 19.473], [6.866, 6.432, 17.702], [8.858, 2.913, 12.132], [3.702, 3.931, 14.864], [7.81, 4.143, 16.041], [1.407, 1.498, 19.908], [3.474, 5.234, 19.466], [1.67, 1.471, 16.662], [8.635, 8.348, 19.232], [8.898, 10.389, 20.899], [10.142, 8.56, 17.413], [1.035, 4.98, 16.998], [4.931, 5.912, 17.699], [1.98, 0.476, 14.511], [8.069, 0.809, 14.788], [3.906, 1.786, 15.727], [10.142, -0.2, 15.52], [0.454, 4.803, 11.938], [3.152, 7.346, 11.873], [3.365, 8.355, 19.478], [9.885, 2.318, 16.79], [4.249, 10.46, 14.118], [6.093, 4.965, 19.672], [0.43, 2.421, 11.137], [0.638, 9.085, 13.292], [0.943, 5.005, 19.657], [5.218, 1.62, 17.645], [4.932, 9.241, 11.715], [7.613, 2.903, 17.962], [4.07, 5.78, 13.844], [10.428, 10.309, 11.103], [8.668, 5.04, 19.674], [9.873, 7.061, 12.547], [6.749, -0.044, 11.449], [0.852, 10.244, 21.676]]}, "run_times": ["melt and quench of 2 cells with the learned potential PET-MAD, 64 runs (180 atoms): 2,544 to 5,465 s each on 4 vCPUs (AMD EPYC, Intel Xeon).", "r²SCAN relaxation, 127 runs (180 atoms): 558 to 12,392 s each on 16 vCPUs (AMD EPYC, Intel Xeon).", "HSE06 single point, 4 runs (180 atoms): 775 to 987 s each on 16 vCPUs (AMD EPYC, Intel Xeon)."]}